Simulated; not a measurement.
{"formula": "Hf2Cu2Be15", "space_group": "R-3m", "property": "electric field gradients and quadrupole couplings", "method": {"name": "r²SCAN", "program": "dft", "known_error": "In our tests on 74 crystals, 83 quadrupole couplings of various elements lay typically 10% from the measured ones, and within 25% four times in five, though small ones can be far off."}, "notes": ["The gradients are for atoms at rest. Vzz is the tensor's principal value of largest size. A coupling is the size of eQVzz/h, for the isotope's tabulated quadrupole moment Q (Stone, IAEA, INDC(NDS)-0833, 2021). A site's number counts its element's sites in the structure's order.", "Spin–orbit coupling is left out, which can move the gradients at and beside Hf. In our tests it moved some heavy elements' by next to nothing, and Bi's in Bi₂Se₃ by over half."], "values": {"sites": {"Hf": {"Vzz_1e21_V_per_m2": -7.97, "asymmetry": 0.0, "isotope": "177Hf", "quadrupole_coupling_size_MHz": 650, "highest_NQR_line_MHz": 139}, "Cu": {"Vzz_1e21_V_per_m2": -2.94, "asymmetry": 0.0, "Vzz_axis": "along c (towards a neighbouring Cu)", "isotope": "63Cu", "quadrupole_coupling_size_MHz": 15.7, "highest_NQR_line_MHz": 7.83}, "Be1": {"Vzz_1e21_V_per_m2": 0.11, "asymmetry": 0.44, "isotope": "9Be", "quadrupole_coupling_size_MHz": 0.135, "highest_NQR_line_MHz": 0.07}, "Be2": {"Vzz_1e21_V_per_m2": -0.26, "asymmetry": 0.49, "isotope": "9Be", "quadrupole_coupling_size_MHz": 0.333, "highest_NQR_line_MHz": 0.173}, "Be3": {"Vzz_1e21_V_per_m2": 0.11, "asymmetry": 0.6, "isotope": "9Be", "quadrupole_coupling_size_MHz": 0.145, "highest_NQR_line_MHz": 0.077}}}, "structure": {"cell": {"a": 7.566, "c": 11.067}, "sites": [["Hf", "6c", 0, 0, 0.3439], ["Cu", "6c", 0, 0, 0.1049], ["Be", "9d", 0.5, 0, 0.5], ["Be", "18f", 0.2884, 0, 0], ["Be", "18h", 0.1653, 0.8347, 0.4907]], "relaxed_in": "r²SCAN", "starting_structure": "a calculated one from the Open Quantum Materials Database"}, "ground_state": {"method": "r²SCAN", "program": "dft", "energy_above_hull_meV_per_atom": 3, "magnetic_order": "none"}, "notes_on_the_results": {"notes": ["By Löwdin's projections, Cu's d orbitals hold 9.58 electrons, and dxy + dx²−y² − (dxz + dyz)/2 − dz² is −0.05, with z along the axis of Vzz. These counts move charge from anions to cations, so they compare only between sites with like neighbours, and to about 0.03 electron. A positive imbalance makes Vzz more positive, but uneven p orbitals, which aren't counted, often outweigh it.", "At Hf, Be1, Be2 and Be3, a coarser mesh of k-points may change the gradient by up to a quarter, or by 0.04 × 10²¹ V/m² where it is small."]}, "run_times": {"this_property": ["r²SCAN single point with electric field gradients, 2 runs (19 atoms): 7 s (9×9×9 k-mesh) and 10 s (11×11×11 k-mesh) on 16 vCPUs (AMD EPYC).", "r²SCAN single point (19 atoms, 9×9×9 k-mesh): 8 s on 16 vCPUs (AMD EPYC).", "Together these used 6.7 vCPU-minutes."]}}